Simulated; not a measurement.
{"formula": "Pt3ZnB", "space_group": "C2/m", "property": "Bader charges", "method": {"name": "r²SCAN, with Bader's analysis of the density", "program": "our DFT code", "known_error": "In our tests on over 100 crystals, our DFT code's and VASP's mean charges of an element differed by 0.01 e in the median, and by about 0.3 e at most, in perchlorates, where our DFT code's match a calculation with all the electrons."}, "notes": ["A Bader charge is not an oxidation state: in a salt it's usually smaller, and in an alloy it also counts how the atoms share the space.", "Our own script averages the atoms' charges, and gives any maximum of the density on a bond between two like atoms of a non-metal or metalloid to those atoms.", "Electrons between the atoms, as in an electride, count as an atom's unless the density has a maximum there.", "The values leave out spin–orbit coupling."], "structure": {"cell": {"a": 6.362, "b": 12.058, "c": 3.859, "beta": 107.19}, "sites": [["Pt", "4g", 0, 0.1344, 0], ["Pt", "8j", 0.1668, 0.3528, 0.3359], ["Zn", "4i", 0.3305, 0, 0.1686], ["B", "4h", 0, 0.2123, 0.5]], "relaxed_in": "r²SCAN", "starting_structure": "a calculated one from the Alexandria database"}, "values": {"mean_charges_e": {"Pt": -0.37, "Zn": 0.64, "B": 0.48}, "mean_basin_volumes_Å3": {"Pt": 18.1, "Zn": 10.4, "B": 6.0}}, "ground_state": {"method": "r²SCAN", "program": "our DFT code", "energy_above_hull_meV_per_atom": 36, "magnetic_order": "none"}, "notes_on_the_results": {"notes": ["The remaining notes are on the crystal's structure and ground state.", "The crystal lies 36 meV per atom above another structure of this formula, one from OQMD in space group R-3m."]}, "run_times": {"this_property": ["Our DFT code, r²SCAN single point with Bader charges (10 atoms, 648 k-points): 22 s on 16 vCPUs (Intel Xeon)."]}}